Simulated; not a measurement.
{"series": "Asymmetric high-angle grain boundaries in OsAl (CsCl type)", "what_changes": "the misorientation and the plane, drawn at random from those that fit a small cell, and not from a real film's", "about": "These values are gathered from the members' own records, and the series may have further members that aren't given here. A pair of members is compared in the methods that have both. The methods disagree on it if two put it in opposite orders, each by more than any stated margin, and it's otherwise too close to tell if one is within that margin. Signs are counted likewise. A percentage is null where the mean size is within the margin. Agreement between methods doesn't show that they're right.", "quantities": [{"quantity": "the specific resistance at 300 K, in fΩ m²", "methods_and_checks": ["Plane-wave DFT, of one flat boundary in a small repeat, which r²SCAN relaxed from learned potentials' proposals. A resistance is from the Landauer transmission, and leaves out the perfect crystals' ballistic one. We found no usable measurement of the resistance of a boundary or fault in such a compound. On elemental metals' clean boundaries this method missed its lab check, as in earlier studies, since real polycrystals resisted up to several times as much. These energies haven't been compared with measurements."], "members": [{"member": "asymmetric 33.6° boundary (-2 -13 5)/(-3 -3 2) (Σ33)", "note": "In r²SCAN another form, within 0.02 J/m² of this one, resists 14% more.", "r²SCAN": 1.22, "PBEsol": 1.15, "LAK": 1.29, "PBEsol+SOC": 1.26}, {"member": "asymmetric 35.4° boundary (1 -4 1)/(-11 -4 5) (Σ27)", "r²SCAN": 1.84, "PBEsol": 1.72, "LAK": 1.97, "PBEsol+SOC": 1.75}, {"member": "asymmetric 40.5° boundary (5 -14 3)/(-5 -13 6) (Σ23)", "note": "Fewer than two of the independent searches ended on a form that r²SCAN puts within 0.03 J/m² of this one, so a lower one may well exist. In r²SCAN another form, within 0.03 J/m² of this one, resists 16% less.", "r²SCAN": 1.44, "PBEsol": 1.37, "LAK": 1.51, "PBEsol+SOC": 1.43}, {"member": "asymmetric 48.9° boundary (1 -4 0)/(-10 -2 7) (Σ51)", "note": "Fewer than two of the independent searches ended on a form that r²SCAN puts within 0.03 J/m² of this one, so a lower one may well exist.", "r²SCAN": 1.81, "PBEsol": 1.72, "LAK": 1.89, "PBEsol+SOC": 1.75}, {"member": "asymmetric 52.2° boundary (3 -4 0)/(2 -11 10) (Σ75)", "note": "In PBEsol and PBEsol+SOC: a crystal's potential in the slab strays from its bulk's by over 0.15 eV somewhere, so the slab may be too short.", "r²SCAN": 1.32, "PBEsol": 1.24, "LAK": 1.4, "PBEsol+SOC": 1.33}, {"member": "asymmetric 61.9° boundary (1 -5 5)/(-7 -1 1) (Σ17)", "note": "In r²SCAN another form, within 0.02 J/m² of this one, resists 15% more.", "r²SCAN": 1.95, "PBEsol": 1.84, "LAK": 2.05, "PBEsol+SOC": 1.88}], "agreement": {"margin": 0.06, "all methods": {"on_each_member's_sign": {"agree": 6, "disagree": 0}, "on_each_pair's_order": {"agree": 14, "disagree": 0, "too_close_to_tell": 1}}, "PBEsol against r²SCAN": {"on_each_member's_sign": {"agree": 6, "disagree": 0}, "on_each_pair's_order": {"agree": 14, "disagree": 0, "too_close_to_tell": 1}, "mean_difference": -0.09, "mean_absolute_difference_as_percent_of_the_mean_size": 5.6, "mean_absolute_difference_in_changes_between_members_as_percent_of_their_mean_size": 6.8}, "LAK against r²SCAN": {"on_each_member's_sign": {"agree": 6, "disagree": 0}, "on_each_pair's_order": {"agree": 14, "disagree": 0, "too_close_to_tell": 1}, "mean_difference": 0.0883, "mean_absolute_difference_as_percent_of_the_mean_size": 5.5, "mean_absolute_difference_in_changes_between_members_as_percent_of_their_mean_size": 7.0}, "PBEsol+SOC against r²SCAN": {"on_each_member's_sign": {"agree": 6, "disagree": 0}, "on_each_pair's_order": {"agree": 14, "disagree": 0, "too_close_to_tell": 1}, "mean_difference": -0.03, "mean_absolute_difference_as_percent_of_the_mean_size": 2.9, "mean_absolute_difference_in_changes_between_members_as_percent_of_their_mean_size": 16.8}}}, {"quantity": "the energy, in J/m²", "methods_and_checks": ["Plane-wave DFT, of one flat boundary in a small repeat, which r²SCAN relaxed from learned potentials' proposals. A resistance is from the Landauer transmission, and leaves out the perfect crystals' ballistic one. We found no usable measurement of the resistance of a boundary or fault in such a compound. On elemental metals' clean boundaries this method missed its lab check, as in earlier studies, since real polycrystals resisted up to several times as much. These energies haven't been compared with measurements."], "members": [{"member": "asymmetric 33.6° boundary (-2 -13 5)/(-3 -3 2) (Σ33)", "note": "In r²SCAN another form, within 0.02 J/m² of this one, resists 14% more.", "r²SCAN": 1.61, "PBEsol": 1.57, "RPBE": 1.4}, {"member": "asymmetric 35.4° boundary (1 -4 1)/(-11 -4 5) (Σ27)", "r²SCAN": 1.72, "PBEsol": 1.71, "RPBE": 1.51}, {"member": "asymmetric 40.5° boundary (5 -14 3)/(-5 -13 6) (Σ23)", "note": "Fewer than two of the independent searches ended on a form that r²SCAN puts within 0.03 J/m² of this one, so a lower one may well exist. In r²SCAN another form, within 0.03 J/m² of this one, resists 16% less.", "r²SCAN": 1.63, "PBEsol": 1.6, "RPBE": 1.43}, {"member": "asymmetric 48.9° boundary (1 -4 0)/(-10 -2 7) (Σ51)", "note": "Fewer than two of the independent searches ended on a form that r²SCAN puts within 0.03 J/m² of this one, so a lower one may well exist.", "r²SCAN": 1.58, "PBEsol": 1.51, "RPBE": 1.36}, {"member": "asymmetric 52.2° boundary (3 -4 0)/(2 -11 10) (Σ75)", "note": "In PBEsol and PBEsol+SOC: a crystal's potential in the slab strays from its bulk's by over 0.15 eV somewhere, so the slab may be too short.", "r²SCAN": 1.62, "PBEsol": 1.6, "RPBE": 1.42}, {"member": "asymmetric 61.9° boundary (1 -5 5)/(-7 -1 1) (Σ17)", "note": "In r²SCAN another form, within 0.02 J/m² of this one, resists 15% more.", "r²SCAN": 1.46, "PBEsol": 1.46, "RPBE": 1.29}], "agreement": {"margin": 0.03, "all methods": {"on_each_member's_sign": {"agree": 6, "disagree": 0}, "on_each_pair's_order": {"agree": 11, "disagree": 0, "too_close_to_tell": 4}}, "PBEsol against r²SCAN": {"on_each_member's_sign": {"agree": 6, "disagree": 0}, "on_each_pair's_order": {"agree": 11, "disagree": 0, "too_close_to_tell": 4}, "mean_difference": -0.0283, "mean_absolute_difference_as_percent_of_the_mean_size": 1.8, "mean_absolute_difference_in_changes_between_members_as_percent_of_their_mean_size": 30.8}, "RPBE against r²SCAN": {"on_each_member's_sign": {"agree": 6, "disagree": 0}, "on_each_pair's_order": {"agree": 11, "disagree": 0, "too_close_to_tell": 4}, "mean_difference": -0.202, "mean_absolute_difference_as_percent_of_the_mean_size": 12.6, "mean_absolute_difference_in_changes_between_members_as_percent_of_their_mean_size": 19.9}}}]}